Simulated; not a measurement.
{"formula": "NaAlP2O7", "space_group": "P2_1/c", "property": "spin–orbit splittings at the band edges", "method": {"name": "r²SCAN with spin–orbit coupling", "program": "dft", "known_error": "In our tests on 11 semiconductors with no atom heavier than tellurium, r²SCAN's split-off energies were typically 5% under the measured ones (in Carrier and Wei, arXiv:cond-mat/0403409), while its gaps are usually too narrow, and its spin splittings have had only one test against measurement (Sakano et al., arXiv:1205.3005)."}, "notes": ["The bands, and so the gap, were made self-consistent with spin–orbit coupling, with no atom moved.", "The crystal has an inversion, which with time reversal keeps every level twofold, so no band's spins are split.", "The remaining notes are on the crystal's structure and ground state.", "The gap in r²SCAN is typically 20 to 30% too narrow, by our tests."], "values": {"r²SCAN_gap_without_the_coupling_eV": 6.3, "r²SCAN_gap_with_the_coupling_eV": 6.3, "valence_top_at": "Γ", "conduction_bottom_at": "Γ", "valence_spin_splitting_meV": 0, "valence_spin_splitting_coefficient_α_eV_Å": 0, "conduction_spin_splitting_meV": 0, "conduction_spin_splitting_coefficient_α_eV_Å": 0}, "structure": {"cell": {"a": 7.209, "b": 7.679, "c": 9.326, "beta": 111.75}, "sites": [["Na", "4e", 0.2091, 0.0248, 0.2033], ["Al", "4e", 0.2395, 0.0098, 0.7529], ["P", "4e", 0.1708, 0.7925, 0.4546], ["P", "4e", 0.4267, 0.2454, 0.0479], ["O", "4e", 0.0242, 0.5837, 0.8444], ["O", "4e", 0.1426, 0.6037, 0.3993], ["O", "4e", 0.1876, 0.6947, 0.1209], ["O", "4e", 0.3067, 0.2095, 0.8794], ["O", "4e", 0.3134, 0.136, 0.6136], ["O", "4e", 0.3779, 0.6453, 0.9411], ["O", "4e", 0.5002, 0.5814, 0.3559]], "relaxed_in": "r²SCAN", "starting_structure": "a measured one from the Crystallography Open Database"}, "ground_state": {"method": "r²SCAN", "program": "dft", "energy_above_hull_meV_per_atom": 0, "magnetic_order": "none"}, "notes_on_the_results": {"notes": ["Without the coupling, neither edge is a threefold level that lies clear of the other bands, so no split-off energy is given."]}, "run_times": {"this_property": ["r²SCAN+SOC single point with band energies (44 atoms, 24 k-points, with a search for the band edges over many further k-points): 41 s on 16 vCPUs (AMD EPYC)."]}}